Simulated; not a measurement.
{"formula": "LiSrNpO5", "space_group": "C2/c", "property": "refractive index and optical absorption", "method": {"name": "r²SCAN by independent particles, moved to HSE06's gap, without excitons, local fields, phonons or spin–orbit coupling", "program": "dft", "known_error": "In our tests on 54 crystals with direct gaps over 1.2 eV, it missed the refractive index measured below the gap by 3% on average, while Abbe numbers were about a quarter too high, and absorption near the edge was often only half the measured."}, "notes": ["The onsets share the error of HSE06's gap. In our three tests on gaps that end in an empty f level, HSE06 without spin–orbit coupling lay 0 to 1.1 eV above the measured optical gap.", "Coordinates of k are in the reciprocal axes of the conventional cell.", "The remaining notes are on the crystal's structure and ground state.", "Where empty 5f levels set the gap, that in r²SCAN can be far narrower than a hybrid functional's, and we haven't tested it against measurement.", "With spin–orbit coupling a gap in r²SCAN is usually too narrow, so it needn't be nearer the real one than the gap without."], "caution": "Some of these results are doubtful; see the notes after them.", "structure": {"cell": {"a": 7.002, "b": 9.461, "c": 8.068, "beta": 116.14}, "sites": [["Li", "4e", 0, 0.0579, 0.25], ["Sr", "4e", 0, 0.4204, 0.25], ["Np", "4c", 0.25, 0.25, 0], ["O", "4e", 0, 0.677, 0.25], ["O", "8f", 0.0483, 0.2001, 0.0918], ["O", "8f", 0.2479, 0.4444, 0.0898]], "relaxed_in": "r²SCAN", "starting_structure": "a calculated one from the Alexandria database"}, "values": {"refractive_index_at_long_wavelengths": 1.98, "electronic_permittivity": 3.93, "refractive_index_at_589_nm": 2.05, "refractive_index_at_589_nm_by_polarisation": {"at 48° from a": 2.03, "along b": 2.05, "at 22° from c": 2.07}, "birefringence_at_long_wavelengths": 0.059, "birefringence_at_589_nm": 0.037, "abbe_number": 19, "onset_of_direct_absorption_at_1_per_μm_eV": 3.47, "onset_above_band_gap_eV": 0.41, "onset_of_direct_absorption_at_10_per_μm_eV": 4.11, "direct_absorption_at_589_nm_per_μm": 0, "efficiency_of_an_ideal_solar_cell_0.5_μm_thick_by_direct_absorption_percent": 1.5}, "ground_state": {"method": "r²SCAN", "program": "dft", "energy_above_hull_meV_per_atom": 44, "magnetic_order": "none"}, "notes_on_the_results": {"notes": ["Every transition is moved up by 1.80 eV, which makes the least direct gap 3.06 eV, as in HSE06. That is also its band gap.", "The transition across r²SCAN's least direct gap, at the zone-boundary point k = (0, 1, 0), is forbidden or nearly so: its Kane energy 2|p|²/m is under 0.01 eV. No transition at that point up to 3.0 eV higher has a mean Kane energy of 1 eV.", "Direct absorption that is under 1 per μm, but can still matter in a thick piece, begins at the least direct gap of 3.06 eV.", "Some polarisation reaches 1 per μm at 3.31 eV, and at 4.04 eV all of them do, a spread of 0.73 eV. The first polarisation lies at 47° from c and the last at 29° from c, 76° apart. In between, the strongest absorption falls back to 1.1 per μm, at 3.82 eV.", "Up to 10 eV, the mean ε₂, smoothed by 0.1 eV, has peaks of 4.4 at 4.8 eV, 2.1 at 5.9 eV and 5.6 at 8.2 eV.", "Sunlight (AM1.5G) offers 1.6 mA/cm² above the band gap of 3.06 eV, of which a film 500 nm thick on a mirror, with no reflection at its front, absorbs 0.6. With only the radiative loss of a perfect absorber with that gap, a film's efficiency would be 1.5%. That is as uncertain as the absorption near the edge.", "The shift exceeds the gap that it corrects, so the strength of the absorption near the edge is uncertain. With an empty 5f shell, the real absorption can begin far under HSE06's gap. UO₃'s begins about 1 eV under it (Wei et al., Chem. Sci. 16, 6744, 2025), and uranyl salts absorb from 2.5 eV (Skrodzki et al., Sci. Rep. 8, 11629, 2018), though our HSE06 gives UO₂F₂ a gap of 5.0 eV. If p, d or f levels of Np form a band edge, spin–orbit coupling mixes them, which can brighten a weak or forbidden transition, though not one that parity forbids, and can shrink the spread between polarisations. r²SCAN misplaces the f levels of Np, so the transitions from or to them are unreliable.", "Spin–orbit coupling, which is left out, narrows the least direct gap by 0.37 eV, and may move the onsets by as much. The Abbe number would be lower, with the edge so near to blue light. A solar cell's efficiency could be far from this one."]}, "run_times": {"this_property": ["HSE06 single point with band energies (16 atoms, 63 k-points, bands at 5 k-points): 3.7 min on 16 vCPUs (Intel Xeon).", "r²SCAN single point with independent-particle optics, 2 runs (16 atoms, 84 k-points): 43 s (1 k-point for the optics, 56 empty bands) and 9.2 min (85 empty bands, k·p interpolation between the k-points) on 4 vCPUs (Intel Xeon).", "Together these used 99 vCPU-minutes."]}}